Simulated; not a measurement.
{"formula": "BaIn3Ga", "space_group": "I4mm", "property": "plasma frequency and Fermi velocity", "method": {"name": "r²SCAN", "program": "The DFT code and BoltzTraP2 26.3.1", "known_error": "In our tests on 28 metals, its plasma frequencies missed the measured ones by 13% in the median and were mostly too high, most of all in the magnets Fe and FeSn, at 1.7 and 2.6 times the measured."}, "notes": ["The sums over the Fermi surface are at 300 K, without spin–orbit coupling. The plasma frequency is Drude's, unscreened. All electrons are taken to have one mean free path λ, which isn't calculated. Correlations that make electrons heavier are left out."], "caution": "Some of these results are doubtful; see the notes after them.", "structure": {"cell": {"a": 4.898, "c": 11.709}, "sites": [["Ba", "2a", 0, 0, 0], ["In", "2a", 0, 0, 0.3865], ["In", "4b", 0, 0.5, 0.2424], ["Ga", "2a", 0, 0, 0.6168]], "relaxed_in": "r²SCAN", "starting_structure": "a calculated one from the Alexandria database"}, "values": {"plasma_frequency_eV": 3.77, "rms_fermi_velocity_1e5_m_per_s": 8.63, "resistivity_times_mean_free_path_1e-16_ohm_m2": 31.7, "lowest_plasma_frequency_eV": 2.67, "highest_plasma_frequency_eV": 4.21, "resistivity_times_mean_free_path_along_best_axis_1e-16_ohm_m2": 26.1, "resistivity_times_mean_free_path_along_worst_axis_1e-16_ohm_m2": 55.8}, "ground_state": {"method": "r²SCAN", "program": "dft", "energy_above_hull_meV_per_atom": 8, "magnetic_order": "none"}, "notes_on_the_results": {"notes": ["The plasma frequency is 4.21 eV in the ab plane and 2.67 along c, with a root mean square of 3.77. On their own k-mesh, these sums have 0.21 states per eV and atom at the Fermi level.", "The resistivity times λ is 26.1 × 10⁻¹⁶ Ω m² in the ab plane and 55.8 along c, with a harmonic mean of 31.7.", "A check of the slopes at some points suggests that the interpolation makes the plasma frequency about 3% too low."]}, "run_times": {"this_property": ["r²SCAN single point with band energies, 2 runs (5 atoms, 400 k-points): 30 s (bands at 60 k-points) and 47 s (bands at 153 k-points) on 4 vCPUs (Intel Xeon).", "r²SCAN single point with band energies, 15 runs (5 atoms, 400 k-points): from 10 s (bands at 320 k-points) to 77 s (bands at 3,403 k-points) on 16 vCPUs, summing to 6.8 min.", "BoltzTraP2, band interpolation and Boltzmann transport, 5 runs (5 atoms, 4 bands): from 5 s (60 irreducible k-points) to 38 s (2,326 irreducible k-points) on 4 vCPUs (AMD EPYC), summing to 67 s.", "BoltzTraP2, band interpolation and Boltzmann transport, 2 runs (5 atoms, 4 bands): 3.1 min (6,664 irreducible k-points) and 23 min (13,611 irreducible k-points) on 32 vCPUs (AMD EPYC).", "Together these used 16 vCPU-hours."]}}